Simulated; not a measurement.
{"formula": "MgMoF5", "space_group": "C2/c", "property": "effective masses", "method": {"name": "r²SCAN+U without spin–orbit coupling or phonons, as the bare bands' conductivity masses, averaged over each edge's carriers at 300 K", "program": "The DFT code and BoltzTraP2 26.3.1"}, "notes": ["A carrier's mass is the harmonic mean over directions.", "The distance to the next band is the least at one k-point, among the states within 0.1 eV of the edge.", "The moments are held in their order, which a real crystal may have lost at 300 K. Another order, even of nearly the same energy, can halve or double a heavy mass.", "Values are capped at 50 mₑ. A heavier mass is only rough, and the interpolation's noise can make it far too light.", "These masses can depend strongly on the U, and with the same U two codes differed by a quarter in one of our tests. Real carriers in such a crystal may hop as small polarons, which are left out.", "Coordinates of k are in the reciprocal axes of the conventional cell.", "The remaining notes are on the crystal's structure and ground state.", "The gap in r²SCAN+U may be too narrow, but a U on Mo or W can also open a gap in a crystal that is really a metal.", "r²SCAN+U can choose the wrong magnetic order, or give one to a crystal that really has none."], "caution": "Some of these results are doubtful; see the notes after them.", "structure": {"cell": {"a": 8.637, "b": 6.405, "c": 7.533, "beta": 115.15}, "sites": [["Mg", "4e", 0, 0.4783, 0.25], ["Mo", "4a", 0, 0, 0], ["F", "4e", 0, 0.1427, 0.25], ["F", "8f", 0.0198, 0.3112, 0.9488], ["F", "8f", 0.243, 0.4543, 0.3557]], "relaxed_in": "r²SCAN+U (U = 2.7 eV on Mo)", "starting_structure": "a calculated one from the Alexandria database"}, "values": {"electron_mass_mₑ": 3.3, "electron_masses_by_direction_mₑ": {"along c": 1.2, "along b": 12, "normal to the bc plane": "over 50"}, "electron_density_of_states_mass_mₑ": 7.2, "effective_density_of_conduction_states_at_300_K_per_cm3": 4.8e+20, "conduction_bottom_at": "Γ", "distance_to_the_next_conduction_band_of_its_spin_eV": 0.25, "hole_mass_mₑ": 22, "hole_masses_by_direction_mₑ": {"along a": 14, "along b": 17, "normal to the ab plane": "over 50"}, "hole_density_of_states_mass_mₑ": 17, "effective_density_of_valence_states_at_300_K_per_cm3": 1.7e+21, "valence_top_at": "zone-boundary point k = (1, 0, −0.5)", "distance_to_the_next_valence_band_of_its_spin_eV": 0.28}, "ground_state": {"method": "r²SCAN+U", "program": "dft", "energy_above_hull_meV_per_atom": 69, "magnetic_order": "antiferromagnetic"}, "notes_on_the_results": {"notes": ["Electrons, whose edge lies at Γ: 1.24 mₑ along c, 12.0 along b and 65 normal to the bc plane, with a harmonic mean of 3.32. Their density-of-states mass, with all bands and valleys, is 7.17 mₑ. At the edge's own wavevector, the next band of its spin lies 0.25 eV higher. Among the states within 0.1 eV of the edge, that vertical distance is no smaller.", "Holes, whose edge lies at the zone-boundary point k = (1, 0, −0.5): 13.6 mₑ along a, 17.0 along b and 730 normal to the ab plane, with a harmonic mean of 22.4. Their density-of-states mass, with all bands and valleys, is 16.7 mₑ. At the edge's own wavevector, the next band of its spin lies 0.38 eV lower. Among the states within 0.1 eV of the edge, that vertical distance falls to about 0.28 eV.", "The remaining notes are on the crystal's structure and ground state.", "In rougher runs, whose k-points may differ, another magnetic order lies only 2.4 meV per Mo above the one that is given, and has a gap in r²SCAN+U that is about 0.3 eV narrower."], "on_the_method": {"known_error": "We have no test on magnets or on bands as narrow as its electrons' and holes', whose masses depend strongly on the functional and the U, and whose real carriers often hop as small polarons."}}, "run_times": {"this_property": ["r²SCAN+U single point with band energies, 5 runs (14 atoms, 245 k-points, spin-polarised): from 30 s (bands at 149 k-points) to 35 s (bands at 320 k-points) on 16 vCPUs (AMD EPYC), summing to 2.8 min.", "BoltzTraP2, band interpolation and Boltzmann transport (14 atoms, 8 bands, 686 irreducible k-points): 12 s on 4 vCPUs (Intel Xeon).", "Together these used 45 vCPU-minutes."]}}